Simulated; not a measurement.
{"formula": "BaMgZn2Br8", "space_group": "P-3", "property": "relaxed structure and formation energy", "method": {"name": "r²SCAN+rVV10", "program": "dft"}, "notes": ["A learned potential took the relaxation's first steps, and DFT finished it. No distortion of lower symmetry was looked for, except any that an order of spins or orbitals brings, so the crystal may be unstable against one.", "The hull is built from a list of measured and predicted phases of these elements, in the same method. Most of those were relaxed by a learned potential and then loosely by DFT, which in a few left the potential's cell as it was.", "A label such as Br1 counts that element's sites, in the structure's order.", "The formation energy is relative to bcc Ba, hcp Mg, hcp Zn and solid Br₂.", "Our list of phases has no other structure of this formula, so none was compared.", "The gap of a halide in r²SCAN+rVV10 is typically 25 to 35% too narrow, by our tests."], "structure": {"cell": {"a": 6.546, "c": 9.207}, "sites": [["Ba", "1a", 0, 0, 0], ["Mg", "1b", 0, 0, 0.5], ["Zn", "2d", "1/3", "2/3", 0.2622], ["Br", "2d", "1/3", "2/3", 0.0017], ["Br", "6g", 0.0197, 0.3278, 0.6762]], "relaxed_in": "r²SCAN+rVV10", "before_relaxation": {"source": "a calculated one from the Alexandria database", "space_group": "P-3", "cell": {"a": 6.749, "c": 9.37}, "sites": [["Ba", "1a", 0, 0, 0], ["Mg", "1b", 0, 0, 0.5], ["Zn", "2d", "1/3", "2/3", 0.2601], ["Br", "2d", "1/3", "2/3", 0.0015], ["Br", "6g", 0.0082, 0.3152, 0.6786]]}}, "values": {"formation_energy_eV_per_atom": -1.528, "energy_above_hull_meV_per_atom": 44, "cohesive_energy_eV_per_atom": 3.13, "band_gap_eV": 4.25, "gap_is_direct": false, "least_direct_gap_eV": 4.26, "density_g_per_cm3": 4.53, "volume_Å3_per_atom": 28.47, "magnetic_order": "none", "dimensions_of_bonding": 3, "is_polar": false, "nearest_neighbours_Å": {"Zn–Br": 2.4, "Mg–Br": 2.64, "Ba–Br": 3.64}, "neighbours": {"Ba": "12 Br (6 at 3.64 and 6 at 3.78 Å) [BaBr₁₂ cuboctahedron]", "Mg": "6 Br at 2.64 Å [MgBr₆ octahedron, angles 86 to 94°]", "Zn": "4 Br at 2.40 Å [ZnBr₄ tetrahedron, angles 104 to 115°]", "Br1": "1 Zn at 2.40 Å and 3 Ba at 3.78 Å", "Br2": "1 Zn at 2.40 Å, 1 Mg at 2.64 Å and 1 Ba at 3.64 Å"}, "lowest_mixture_of_other_formulas": [{"formula": "ZnBr2", "space_group": "I4_1/acd", "share_of_atoms": 0.5, "formation_energy_eV_per_atom": -1.011, "structure_is_from": "the Materials Project"}, {"formula": "BaBr2", "space_group": "Pnma", "share_of_atoms": 0.25, "formation_energy_eV_per_atom": -2.556, "structure_is_from": "the Materials Project"}, {"formula": "MgBr2", "space_group": "P-3m1", "share_of_atoms": 0.25, "formation_energy_eV_per_atom": -1.71, "structure_is_from": "the Materials Project"}], "energy_above_that_mixture_meV_per_atom": 44}, "notes_on_the_results": {"notes": ["Through its 12 Br, Ba shares faces with 2 Mg, and edges with 6 Ba and 6 Zn. Through its 6 Br, Mg shares faces with 2 Ba, and corners with 6 Zn. Through its 4 Br, Zn shares edges with 3 Ba, and corners with 3 Mg.", "No moments survive from a start with parallel spins.", "The band gap is indirect, from a point near k = (0.33, 0.33, 0.43) to Γ. The least direct gap lies at Γ. Here k is in the reciprocal axes of the conventional cell."], "on_the_method": {"known_error": "On compounds with a large volume per atom in our tests, it missed measured formation enthalpies by 0.06 eV per atom and volumes by 1.7% on average. Its competing phases and elements may have used any of our builds. Put on one zero, their energies agreed within 0.13 meV per atom in nine of ten, but about one magnetic run in fifty ended in another state."}}, "run_times": {"relaxation_and_ground_state": ["The learned potential PET-MAD, first guess at the structure, which DFT may not use (12 atoms): 11 s on 4 vCPUs (Intel Xeon).", "r²SCAN+rVV10 single point (12 atoms, 24 k-points, spin-polarised): 14 s on 4 vCPUs (Intel Xeon).", "r²SCAN+rVV10 single point (12 atoms, 150 k-points): 10 s on 16 vCPUs (Intel Xeon).", "r²SCAN+rVV10 relaxation (12 atoms, 24 k-points, 6 steps): 15 s on 4 vCPUs (Intel Xeon).", "r²SCAN+rVV10 single point with band energies (12 atoms, 24 k-points, bands at 39 k-points): 5 s on 16 vCPUs (Intel Xeon).", "r²SCAN+rVV10 single point with band energies, 2 runs (12 atoms, 24 k-points): 8 s (bands at 7 k-points) and 9 s (bands at 10 k-points) on 4 vCPUs (Intel Xeon).", "Together these used 7.8 vCPU-minutes."]}}